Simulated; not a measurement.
{"formula": "K2H2P2O6·H2O", "space_group": "P2_1/c", "property": "spin–orbit splittings at the band edges", "method": {"name": "r²SCAN with spin–orbit coupling", "program": "dft", "known_error": "In our tests on 11 semiconductors with no atom heavier than tellurium, r²SCAN's split-off energies were typically 5% under the measured ones (in Carrier and Wei, arXiv:cond-mat/0403409), while its gaps are usually too narrow, and its spin splittings have had only one test against measurement (Sakano et al., arXiv:1205.3005)."}, "notes": ["The bands, and so the gap, were made self-consistent with spin–orbit coupling, with no atom moved.", "The crystal has an inversion, which with time reversal keeps every level twofold, so no band's spins are split.", "The remaining notes are on the crystal's structure and ground state.", "The gap in r²SCAN is typically 20 to 30% too narrow, by our tests."], "structure": {"cell": {"a": 10.052, "b": 7.667, "c": 14.04, "beta": 133.16}, "sites": [["K", "4e", 0.0016, 0.0074, 0.2263], ["K", "4e", 0.4661, 0.7236, 0.3933], ["H", "4e", 0.0893, 0.6919, 0.1152], ["H", "4e", 0.1164, 0.2201, 0.483], ["H", "4e", 0.2898, 0.5082, 0.6422], ["H", "4e", 0.3004, 0.0404, 0.6525], ["P", "4e", 0.3291, 0.7426, 0.5721], ["P", "4e", 0.3731, 0.2473, 0.2911], ["O", "4e", 0.011, 0.215, 0.3898], ["O", "4e", 0.2461, 0.7083, 0.9377], ["O", "4e", 0.2782, 0.6528, 0.1356], ["O", "4e", 0.2823, 0.9572, 0.069], ["O", "4e", 0.3112, 0.1406, 0.8424], ["O", "4e", 0.3126, 0.1735, 0.6608], ["O", "4e", 0.3155, 0.0575, 0.2617]], "relaxed_in": "r²SCAN", "starting_structure": "a measured one from the Crystallography Open Database"}, "values": {"r²SCAN_gap_without_the_coupling_eV": 5.74, "r²SCAN_gap_with_the_coupling_eV": 5.74, "valence_top_at": "Γ", "conduction_bottom_at": "Γ", "valence_spin_splitting_meV": 0, "valence_spin_splitting_coefficient_α_eV_Å": 0, "conduction_spin_splitting_meV": 0, "conduction_spin_splitting_coefficient_α_eV_Å": 0}, "ground_state": {"method": "r²SCAN", "program": "dft", "energy_above_hull_meV_per_atom": 52, "magnetic_order": "none"}, "notes_on_the_results": {"notes": ["Without the coupling, neither edge is a threefold level that lies clear of the other bands, so no split-off energy is given."]}, "run_times": {"this_property": ["r²SCAN+SOC single point with band energies (60 atoms, 18 k-points, with a search for the band edges over many further k-points): 46 s on 16 vCPUs (AMD EPYC)."]}}